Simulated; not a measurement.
{"defect": "a vacancy of O", "place": "6.7 Å from the electrode's outer plane at interface 2, in the orthorhombic Hf₀.₅Zr₀.₅O₂", "stack": "orthorhombic Hf₀.₅Zr₀.₅O₂ between TiN(111) electrodes with 5.6 more O per nm²", "series": ["A vacancy of O (4-fold in the interior), in a stack of orthorhombic Hf₀.₅Zr₀.₅O₂ between TiN(111) electrodes with 5.6 more O per nm², by its depth"], "model": "The clean cell has 374 atoms and an area of 160 Å², with sides of 15.2 and 10.5 Å. It repeats the electrode and the oxide with no vacuum, so it's a shorted capacitor with two interfaces, whose outer planes of metal are 18.1 Å apart. The electrode is 7 atomic planes of rock-salt TiN(111), ending in Ti. It's strained by +1.6% and +1.3% in the plane, to fit the oxide, which has r²SCAN's lattice. The oxide has 9 O atoms beyond its formula for each interface. Its interior is polarised across the layers, from interface 2 towards interface 1, and its planes of Hf and Zr alternate. From interface 1 to 2, its planes of 12 cations have 20, 24, 25, 24, 24, 24 and 21 O atoms before, between and after them. The oxide's first layer at interface 1 is polarised the other way, which makes a head-to-head wall about 5 Å in, with an extra O atom. The learned potential PET-MAD annealed its faces from 2200 K, with springs that kept the electrode whole and the layers from mixing. r²SCAN took the lowest of 3 such stacks, tried 14 local disturbances on it (none of the last round lowered it by over 0.06 eV), and relaxed its atoms and period. It is one model, and a real interface has many structures. The Zr atoms at the head-to-head wall can trap electrons, which then count in the charge state of a defect beside them.", "method": "Plane-wave PAW DFT, with waves that fade out about a cutoff of 510 eV and end at 561, a shifted 2×2×1 k-mesh and 0.2 eV of Gaussian smearing, extrapolated to none. The meta-GGA r²SCAN and the screened hybrid HSE06 each relaxed all the atoms, and the meta-GGA LAK is a single point on r²SCAN's structures. Each functional's last run had a search for lower electronic states, and a free spin unless a note says otherwise. A hybrid gives the oxide the widest gap of these, and is the least suited to the metal. The learned potential PET-MAD relaxed 11 starts at this site. r²SCAN relaxed 2 of the resulting forms and the unrelaxed site, and then the lowest with its ions moved as for a higher and a lower charge. HSE06 began from r²SCAN's lowest, from any near rival of another charge, from the unrelaxed site, and with those moves if a level lay near the Fermi level. Before r²SCAN's lowest form was chosen, another learned potential relaxed 64 distortions of the best so far, which gave no new form to try. The lattice is the clean stack's. Every formation energy includes r²SCAN's step to a 4×4×1 mesh, which is −0.00 eV. The oxide's band edges are its bulk's in the same functional, lined up by the potential at its inner atoms. The cell is neutral, so any charge on the defect comes from the electrodes, whose Fermi level sets it. Every value is for this cell's 6.3 × 10¹³ defects per cm², with no correction to a lone defect. Inside the oxide that density favours smaller charges, lowers a positive defect's levels and raises a negative one's. No value has vibrations or temperature.", "known_errors": "Against 10 measured barriers for electrons, in stacks with stoichiometric interfaces, HSE06 was 1.34 eV off on average (42% of their size), mostly too low. That failed our check, as it did no better between like cases than predicting no change. Against 8 measured barriers for electrons, in stacks with oxidised interfaces, HSE06 was 0.80 eV off on average (25% of their size), mostly too low. That failed our check, as it did no better between like cases than predicting no change. A defect's shift of the barrier had the measured sign in 9 of 9 cases in HSE06, as a median over sites, though 7 of those medians were under 0.1 eV. No formation energy or size of a shift was checked. Where this model's barriers differ from a real gate's, a defect inside the oxide can take another charge there, and its energy differs by about its charge times that. In r²SCAN, doubling the cell's area (at one k-point) lowered the formation energies of charged defects inside the oxide by 0.07 to 0.21 eV in HfO₂ (four cases, averaging 3.5% of their mean size) and by 0.4 to 0.5 eV in SiO₂ (three, 23%). It moved two in amorphous Al₂O₃ by −0.1 and +0.7 eV, the second of which had rebuilt the small cell's glass, and two at an interface by up to 0.06 eV. A harder search, from other random starts, agreed within 0.02 eV in 22 of 23 sampled cases, and lowered one O vacancy in a glass by 1.4 eV (23%). Both used only PET-MAD. Further starts from another learned potential lowered 5 of 50 cases by over 0.1 eV, by a median of 0.4 eV (19%) and up to 4.8, and the method says whether this case had those. No search annealed, so a lower form can still be missed, above all in a glass.", "notes": ["In LAK and r²SCAN the oxide's inner atoms hold a little charge at the Fermi level, in the tails of the electrode's states or in states of their own.", "The clean oxide has filled states of its own in its gap, 1.1 eV under the Fermi level in r²SCAN.", "With a free spin HSE06 makes a false magnet of this electrode (0.19 μB on its average atom), which its values here include."], "conventions": "A formation energy exchanges atoms with O₂ molecules. Edges and peaks count from the Fermi level, and the near atoms' places from the defect, with z rising through the oxide from interface 1 to 2. The barrier runs from the Fermi level to the oxide's conduction edge, and HSE06's is for its own relaxed stack. The bands' shift fades towards a far electrode because the two are shorted. A peak is one in the density of Kohn–Sham states on the oxide's atoms near the defect, between −5 and +2.8 eV, and isn't a charge transition level. An orbital of both spins that lay wholly on those atoms would count as two states. The defect's charge state counts from the clean site, and is inferred from the count of electrons, the spin and the electrode's gain of Bader electrons, where those agree. Other charge states are given if they were found within 0.7 eV in r²SCAN, or 0.35 in HSE06. The electrode's gain is a tenth to four fifths of the charge, since the oxide's polarisation offsets part of it, and its outer layer can take part. The energy of moving this site's O atom elsewhere is the vacancy's formation energy plus that of the O in its new place, in a separate cell with r²SCAN's structure, so the two don't interact. A negative scavenging energy means that the electrode's interior would take it. An O that is added at the interface often takes another's site and pushes that one along it or into the oxide, so its energy depends on this model's structure.", "the_site_in_the_clean_stack_in_r²SCAN": [{"atom": "O273", "bonds_angstrom": ["Hf 2.10", "Zr 2.14", "Zr 2.26", "Hf 2.26"], "bader_charge": -1.37}], "formation_energy_eV": {"HSE06": 6.27, "LAK": 6.4, "r²SCAN": 6.51}, "inferred_charge_state": {"HSE06": "0", "LAK": "0", "r²SCAN": "0"}, "scavenging_energies_eV": {"between the electrode's inner atoms": {"HSE06": 7.35, "LAK": 7.87, "r²SCAN": 7.64}, "in a vacancy of N that the electrode already has": {"HSE06": 1.82, "LAK": 1.56, "r²SCAN": 1.57}}, "moving_its_O_to_the_nearer_interface_eV": {"HSE06": 2.42, "LAK": 2.67, "r²SCAN": 2.68}, "electron_barrier_of_the_clean_interface_eV": {"HSE06": 1.03, "LAK": 0.74, "r²SCAN": 0.75}, "agreement_of_the_functionals": {"formation_energy": "the same sign in all, with a spread of 0.24 eV, or 4% of its mean size"}, "relaxed_structure": {"HSE06": {"bonds_angstrom": {"Hf298": {"O287": 2.06, "O313": 2.09, "O321": 2.1, "O286": 2.16, "O278": 2.21, "O309": 2.24}, "Zr271": {"O257": 2.03, "O295": 2.1, "O241": 2.13, "O260": 2.22, "O237": 2.23, "O278": 2.24}, "Zr262": {"O250": 2.06, "O286": 2.08, "O276": 2.1, "O237": 2.11, "O249": 2.18, "O239": 2.33}, "Hf307": {"O294": 2.02, "O309": 2.05, "O330": 2.07, "O276": 2.09, "O293": 2.18, "O311": 2.29}}, "distances_across_the_vacancy_angstrom": {"Hf298–Zr262": {"now": 3.37, "clean": 3.42}, "Hf298–Zr271": {"now": 3.39, "clean": 3.46}, "Zr262–Hf307": {"now": 3.52, "clean": 3.49}, "Hf298–Hf307": {"now": 3.53, "clean": 3.49}, "Zr271–Zr262": {"now": 3.51, "clean": 3.58}, "Zr271–Hf307": {"now": 3.92, "clean": 3.92}}, "largest_move_of_a_host_atom_angstrom": {"within 5 Å": 0.09, "beyond": 0.04}, "near_atoms_angstrom": {"Hf298": [1.31, 1.08, 1.21], "Zr271": [-0.98, 1.35, -1.28], "Zr262": [1.36, -1.26, -1.21], "Hf307": [-1.03, -1.56, 1.35], "O237": [0.0, -0.26, -2.47], "O309": [0.02, -0.22, 2.49], "O286": [2.38, -0.65, 0.5], "O276": [0.3, -2.54, 0.07], "O278": [0.36, 2.64, -0.03], "O294": [-2.58, -0.63, 0.47], "O295": [-2.03, 1.97, 0.43], "O249": [2.44, 0.45, -2.02], "O257": [-2.68, 0.52, -2.0], "O313": [0.3, 2.4, 2.49], "O241": [0.35, 2.37, -2.59], "O258": [-2.04, -2.16, -2.1], "O287": [3.01, 2.0, 0.5], "O321": [2.37, 0.44, 2.9], "O239": [0.34, -2.89, -2.53], "O311": [0.34, -2.8, 2.69], "O293": [-2.06, -3.3, 0.51], "O250": [3.03, -2.18, -1.99], "O260": [-2.0, 3.14, -2.11], "O330": [-2.14, -2.23, 2.96]}}, "r²SCAN": {"bonds_angstrom": {"Hf298": {"O287": 2.05, "O313": 2.09, "O321": 2.09, "O286": 2.15, "O278": 2.21, "O309": 2.25}, "Zr271": {"O257": 2.03, "O295": 2.1, "O241": 2.15, "O237": 2.21, "O260": 2.22, "O278": 2.24}, "Zr262": {"O250": 2.06, "O286": 2.09, "O276": 2.1, "O237": 2.12, "O249": 2.18, "O239": 2.31}, "Hf307": {"O294": 2.01, "O309": 2.05, "O330": 2.06, "O276": 2.09, "O293": 2.18, "O311": 2.29}}, "distances_across_the_vacancy_angstrom": {"Hf298–Zr262": {"now": 3.36, "clean": 3.41}, "Hf298–Zr271": {"now": 3.39, "clean": 3.46}, "Zr262–Hf307": {"now": 3.52, "clean": 3.48}, "Hf298–Hf307": {"now": 3.54, "clean": 3.49}, "Zr271–Zr262": {"now": 3.51, "clean": 3.56}, "Zr271–Hf307": {"now": 3.93, "clean": 3.93}}, "largest_move_of_a_host_atom_angstrom": {"within 5 Å": 0.1, "beyond": 0.04}}}, "electrons": {"HSE06": {"oxide_edges_nearest_the_defect_in_the_clean_stack_eV": {"valence": -4.72, "conduction": 0.85}, "those_edges_as_the_layer_of_defects_shifts_them_eV": {"valence": -4.71, "conduction": 0.85}, "peaks_that_it_adds_in_that_gap": [{"eV": -1.61, "state": "filled", "states_on_the_near_atoms": 1.8, "mostly_on": ["Hf298", "Zr271", "Zr262"]}], "bader_electrons_gained_by_the_electrode": 0.01, "bader_charges": {"Hf298": 2.1, "Zr271": 2.46, "Zr262": 2.54, "Hf307": 2.67}, "their_changes_from_the_clean_stack": {"Hf298": -0.68, "Zr271": -0.28, "Zr262": -0.2, "Hf307": -0.11}, "spin_on_the_near_atoms_muB": 0.0, "shift_of_the_oxide's_bands_eV_by_distance_from_that_interface": {"4 Å": 0.0, "7 Å": 0.0, "10 Å": 0.0, "12 Å": 0.0, "15 Å": 0.0}}, "LAK": {"oxide_edges_nearest_the_defect_in_the_clean_stack_eV": {"valence": -4.04, "conduction": 0.54}, "those_edges_as_the_layer_of_defects_shifts_them_eV": {"valence": -4.04, "conduction": 0.54}, "peaks_that_it_adds_in_that_gap": [{"eV": -1.42, "state": "filled", "states_on_the_near_atoms": 1.8, "mostly_on": ["Hf298", "Zr271", "Zr262"]}], "bader_electrons_gained_by_the_electrode": 0.0, "bader_charges": {"Hf298": 2.06, "Zr271": 2.45, "Zr262": 2.53, "Hf307": 2.68}, "their_changes_from_the_clean_stack": {"Hf298": -0.72, "Zr271": -0.28, "Zr262": -0.2, "Hf307": -0.1}, "spin_on_the_near_atoms_muB": 0.0, "shift_of_the_oxide's_bands_eV_by_distance_from_that_interface": {"4 Å": -0.01, "7 Å": 0.0, "10 Å": 0.0, "12 Å": 0.0, "15 Å": 0.0}}, "r²SCAN": {"oxide_edges_nearest_the_defect_in_the_clean_stack_eV": {"valence": -3.91, "conduction": 0.55}, "those_edges_as_the_layer_of_defects_shifts_them_eV": {"valence": -3.91, "conduction": 0.54}, "peaks_that_it_adds_in_that_gap": [{"eV": -1.25, "state": "filled", "states_on_the_near_atoms": 1.8, "mostly_on": ["Hf298", "Zr271", "Zr262"]}], "bader_electrons_gained_by_the_electrode": 0.01, "bader_charges": {"Hf298": 2.08, "Zr271": 2.41, "Zr262": 2.48, "Hf307": 2.62}, "their_changes_from_the_clean_stack": {"Hf298": -0.65, "Zr271": -0.28, "Zr262": -0.21, "Hf307": -0.11}, "spin_on_the_near_atoms_muB": 0.0, "shift_of_the_oxide's_bands_eV_by_distance_from_that_interface": {"4 Å": -0.01, "7 Å": 0.0, "10 Å": 0.0, "12 Å": 0.0, "15 Å": 0.0}}}, "run_times": ["search of the defect's forms with the learned potential PET-MAD, 5 runs (373 to 375 atoms): 249 to 736 s each on 16 vCPUs (AMD EPYC, Intel Xeon).", "relaxation with r²SCAN, 18 runs (373 to 375 atoms): 123 to 3,348 s each on 32 vCPUs (AMD EPYC, AMD EPYC 9755, Intel Xeon).", "single point with r²SCAN, 10 runs (373 to 375 atoms): 703 to 1,711 s each on 32 vCPUs (AMD EPYC).", "relaxations with a learned potential, and not DFT, 5 runs (373 to 375 atoms): 10 to 13 s each on one shared H100.", "single point with r²SCAN, 2 runs (373 atoms): 28 to 68 s each on one H100.", "single point with HSE06, 5 runs (374 to 375 atoms): 131 to 2,319 s each on one H200.", "relaxation with HSE06 (374 atoms): 435 s on one H200.", "relaxation with HSE06, 3 runs (373 atoms): 253 to 318 s each on one H100.", "single point with HSE06, 3 runs (373 to 374 atoms): 145 to 632 s each on one H100.", "single point with LAK, 5 runs (373 to 375 atoms): 1,137 to 2,050 s each on 32 vCPUs (AMD EPYC).", "single point with LAK (373 atoms): 71 s on one H100.", "survey of an interstitial's places with the learned potential PET-MAD, 2 runs (375 atoms): 207 to 281 s each on 16 vCPUs (AMD EPYC, Intel Xeon).", "single point with PBEsol, 5 runs (373 to 375 atoms): 508 to 1,277 s each on 32 vCPUs (AMD EPYC)."]}